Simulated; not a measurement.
{"formula": "C5H11Cl2O3V", "space_group": "P-1", "property": "effective masses", "method": {"name": "r²SCAN+rVV10 without spin–orbit coupling or phonons, as the bare bands' conductivity masses, averaged over each edge's carriers at 300 K", "program": "The DFT code and BoltzTraP2 26.3.1"}, "notes": ["A carrier's mass is the harmonic mean over directions.", "The distance to the next band is the least at one k-point, among the states within 0.1 eV of the edge.", "Values are capped at 50 mₑ. A heavier mass is only rough, and the interpolation's noise can make it far too light.", "Coordinates of k are in the reciprocal axes of the conventional cell.", "The remaining notes are on the crystal's structure and ground state.", "In a crystal of molecules, the gap in r²SCAN+rVV10 was typically 35 to 45% narrower than by G₀W₀ in our tests."], "caution": "Some of these results are doubtful; see the notes after them.", "values": {"electron_mass_mₑ": 11, "electron_masses_by_direction_mₑ": {"at 3° from [011]": 4.2, "at 12° from [01−1]": 44, "normal to the bc plane": "over 50"}, "electron_density_of_states_mass_mₑ": 12, "effective_density_of_conduction_states_at_300_K_per_cm3": 1.1e+21, "conduction_bottom_at": "zone-boundary point k = (0.5, −0.5, 0.5)", "distance_to_the_next_conduction_band_eV": 0.11, "hole_mass_mₑ": 16, "hole_masses_by_direction_mₑ": {"at 17° from the normal to the bc plane": 8.0, "at 13° from c": 26, "at 13° from b": 44}, "hole_density_of_states_mass_mₑ": 16, "effective_density_of_valence_states_at_300_K_per_cm3": 1.5e+21, "valence_top_at": "Γ", "distance_to_the_next_valence_band_eV": 0.0}, "structure": {"cell": {"a": 7.136, "b": 7.189, "c": 9.265, "alpha": 102.52, "beta": 96.58, "gamma": 109.13}, "sites": [["V", "2i", 0.1065, 0.2598, 0.1441], ["H", "2i", 0.1145, 0.7217, 0.4931], ["H", "2i", 0.1124, 0.0444, 0.6607], ["H", "2i", 0.145, 0.4726, 0.6789], ["H", "2i", 0.2559, 0.9433, 0.444], ["H", "2i", 0.2489, 0.4724, 0.8635], ["H", "2i", 0.3826, 0.8176, 0.539], ["H", "2i", 0.3931, 0.8409, 0.9457], ["H", "2i", 0.437, 0.7852, 0.7591], ["H", "2i", 0.4238, 0.267, 0.8547], ["H", "2i", 0.4562, 0.2828, 0.6706], ["H", "2i", 0.4337, 0.8609, 0.2414], ["C", "2i", 0.1816, 0.5535, 0.7993], ["C", "2i", 0.2493, 0.8606, 0.5303], ["C", "2i", 0.2416, 0.9963, 0.6776], ["C", "2i", 0.3204, 0.7739, 0.8267], ["C", "2i", 0.4333, 0.1818, 0.7449], ["O", "2i", 0.0038, 0.4528, 0.1564], ["O", "2i", 0.1915, 0.8796, 0.7881], ["O", "2i", 0.3019, 0.3528, 0.0808], ["Cl", "2i", 0.1041, 0.9157, 0.1103], ["Cl", "2i", 0.2519, 0.3232, 0.3868]], "relaxed_in": "r²SCAN+rVV10", "starting_structure": "a measured one from the Crystallography Open Database"}, "ground_state": {"method": "r²SCAN+rVV10", "program": "dft", "energy_above_hull_meV_per_atom": 148, "magnetic_order": "none"}, "notes_on_the_results": {"notes": ["Electrons, whose edge lies at the zone-boundary point k = (0.5, −0.5, 0.5): 4.22 mₑ at 3° from [011], 44.3 at 12° from [01−1] and 550 normal to the bc plane, with a harmonic mean of 11.5. Their density-of-states mass, with all bands and valleys, is 12.2 mₑ. At the edge's own wavevector, the next band lies 0.29 eV higher. Among the states within 0.1 eV of the edge, that vertical distance falls to about 0.11 eV.", "HSE06 puts the valence top at zone-boundary point k = (0.5, −0.5, 0), so the holes' masses may differ from these.", "The remaining notes are on the crystal's structure and ground state.", "Its volume ends 6% smaller than in the measured structure from which it began. The calculation leaves out thermal and zero-point expansion."], "on_the_method": {"known_error": "We have no test on crystals of molecules or on bands as narrow as its electrons' and holes', whose masses depend strongly on the functional, and whose real carriers often hop as small polarons."}}, "run_times": {"this_property": ["r²SCAN+rVV10 single point with band energies, 6 runs (44 atoms, 24 k-points): from 8 s (bands at 1 k-point) to 35 s (bands at 320 k-points) on 16 vCPUs (AMD EPYC), summing to 2.0 min.", "BoltzTraP2, band interpolation and Boltzmann transport (44 atoms, 5 bands, 380 irreducible k-points): 4 s on 4 vCPUs (AMD EPYC).", "Together these used 32 vCPU-minutes."]}}